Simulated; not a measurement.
{"formula": "BaAlSn", "space_group": "Pnma", "property": "orbital make-up of the electronic states", "method": {"name": "r²SCAN, with Löwdin's projections of the states", "program": "our DFT code", "known_error": "In our tests on 61 crystals, our DFT code and VASP agreed within 0.05 eV on a centre and 1 point on a share nine times in ten, but another choice of orbitals often changes a share by 10 to 60% of itself, and typically moves a centre by 0.1 eV, or by 0.3 for an early metal's d and 0.7 for a metal's p."}, "notes": ["Our DFT code projects the states on free atoms' orbitals, made orthogonal by Löwdin's method, and our own script averages over energy, so counts and shares are approximate.", "A shell's centre is the mean energy of the middle 80% of its filled states, over all its element's atoms, and its marks are the means around their 10% and 90% points. Its count includes its share of the bonds, so a formally empty shell has one too.", "Energies are from the Fermi level, and states are counted down to −17 eV. A shell may have gaps between its marks, so its centre is a mean and needn't be a level. Weight in a distant band can pull a mark far out, and the centre too.", "Densities of states are of both spins, and are converged to about 5%, except beside narrow peaks and in dips. Those at the Fermi level are averaged over about 0.1 eV, so beside a steep edge they take in its tail.", "The rest of the states lies in shells that aren't named, such as most elements' outer s, or in no orbital, as between the atoms. Most metals' empty p shells aren't projected on, so their neighbours' counts and shares take in part of that weight.", "The empty d shell of Ba is projected on for the shares, and not for the counts.", "The d shell of Ba is wide enough to take in part of the neighbours' states, so its weight at the Fermi level can be too high.", "These states are calculated without spin–orbit coupling, which would split Ba 5p and Sn 5p."], "values": {"filled_shells": {"Ba 5p": {"electrons_per_atom": 6.0, "centre_eV": -14.17, "lower_mark_eV": -14.4, "upper_mark_eV": -13.9}, "Al 3p": {"electrons_per_atom": 2.2, "centre_eV": -2.98, "lower_mark_eV": -8.4, "upper_mark_eV": -0.6}, "Sn 5s": {"electrons_per_atom": 1.5, "centre_eV": -7.34, "lower_mark_eV": -9.1, "upper_mark_eV": -3.5}, "Sn 5p": {"electrons_per_atom": 3.4, "centre_eV": -2.4, "lower_mark_eV": -5.5, "upper_mark_eV": -0.8}}, "states_at_the_fermi_level_per_eV_per_atom": 0.25, "mean_states_per_eV_per_atom_in_ranges_from_the_fermi_level": {"−1.5 to 0 eV": 0.43, "−0.3 to 0 eV": 0.24, "0 to 0.3 eV": 0.3, "0 to 1.5 eV": 0.51}, "shares_at_the_fermi_level_percent": {"Ba 5d": 34, "Al 3p": 24, "Sn 5p": 23, "Sn 5s": 3, "the rest": 15}, "states_at_the_fermi_level_per_eV_per_atom_of_its_element": {"Ba 5d": 0.26, "Al 3p": 0.18, "Sn 5s": 0.025, "Sn 5p": 0.17}}, "structure": {"cell": {"a": 8.094, "b": 4.558, "c": 10.423}, "sites": [["Ba", "4c", 0.0132, 0.25, 0.1964], ["Al", "4c", 0.1316, 0.25, 0.561], ["Sn", "4c", 0.2836, 0.25, 0.9259]], "relaxed_in": "r²SCAN", "starting_structure": "a calculated one from the Alexandria database"}, "ground_state": {"method": "r²SCAN", "program": "our DFT code", "energy_above_hull_meV_per_atom": 64, "magnetic_order": "none"}, "notes_on_the_results": {"notes": ["Within 1.5 eV of the Fermi level the density of states, per eV and atom and averaged over about 0.1 eV, is highest (0.76) at +1.25 eV. Within 1.5 eV of the Fermi level it is lowest (0.23) at −0.10 eV.", "The remaining notes are on the crystal's structure and ground state.", "Another structure of this formula, one from Alexandria in space group P6_3/mmc, lies 55 meV per atom below the crystal."]}, "run_times": {"this_property": ["Our DFT code, r²SCAN single point with density of states, 2 runs (12 atoms, 160 k-points, 840-point k-mesh for the density of states): 45 to 63 s each on 16 vCPUs (Intel Xeon).", "Of these, the runs added for the analysis of the shells (methods run: r²SCAN) used 17 vCPU-minutes.", "Of these, the runs added for the analysis of the Fermi level (methods run: r²SCAN) used 12 vCPU-minutes.", "A calculation may also rest on runs that weren't added for it."]}}